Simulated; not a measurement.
{"formula": "C12H13NO6", "space_group": "P-1", "property": "relaxed structure and formation energy", "method": {"name": "r²SCAN+rVV10", "program": "dft", "known_error": "On molecular and organic crystals with hydrogen in our tests, none with a Hubbard U, it put 14 formation energies 0.1 eV per atom below their measured enthalpies, and made volumes 5% too small, on average. Its competing phases and elements may have used any of our builds. Put on one zero, their energies agreed within 0.13 meV per atom in nine of ten, but about one magnetic run in fifty ended in another state."}, "notes": ["The hull is built from a list of measured and predicted phases of these elements, in the same method. Most of those were relaxed by a learned potential and then loosely by DFT, which in a few left the potential's cell as it was.", "The formation energy leaves out zero-point energy, which matters with so much hydrogen, and in our tests those of compounds rich in N–H bonds lay 0.06 to 0.19 eV per atom below their measured enthalpies.", "The cohesive energy is relative to free atoms, and not to free molecules.", "An organic compound can lie far above the hull and still keep, since its bonds change only over high barriers.", "The groups are judged by their atoms' distances, and leave out bonds to metals.", "A label such as C1 counts that element's sites, in the structure's order.", "The formation energy is relative to graphite, H₂ molecules, O₂ molecules and N₂ molecules.", "Our list of phases has no other structure of this formula, so none was compared.", "In a crystal of molecules, the gap in r²SCAN+rVV10 was typically 35 to 45% narrower than by G₀W₀ in our tests."], "structure": {"cell": {"a": 6.537, "b": 8.942, "c": 10.817, "alpha": 93.1, "beta": 108.5, "gamma": 107.26}, "sites": [["C", "2i", 0.0398, 0.3009, 0.2941], ["C", "2i", 0.0608, 0.8232, 0.1295], ["C", "2i", 0.1871, 0.7297, 0.0797], ["C", "2i", 0.2043, 0.9083, 0.2702], ["C", "2i", 0.2541, 0.4211, 0.2981], ["C", "2i", 0.3334, 0.364, 0.6908], ["C", "2i", 0.3473, 0.563, 0.3871], ["C", "2i", 0.3618, 0.3864, 0.213], ["C", "2i", 0.421, 0.833, 0.0918], ["C", "2i", 0.4297, 0.5052, 0.7807], ["C", "2i", 0.4405, 0.0059, 0.2811], ["C", "2i", 0.4446, 0.3296, 0.6082], ["H", "2i", 0.0277, 0.9105, 0.0657], ["H", "2i", 0.1043, 0.2566, 0.8749], ["H", "2i", 0.0963, 0.6734, 0.9769], ["H", "2i", 0.1285, 0.9859, 0.3072], ["H", "2i", 0.1889, 0.7479, 0.6275], ["H", "2i", 0.1696, 0.2809, 0.683], ["H", "2i", 0.2079, 0.6354, 0.1385], ["H", "2i", 0.2234, 0.8217, 0.3375], ["H", "2i", 0.2632, 0.5857, 0.4541], ["H", "2i", 0.2855, 0.2754, 0.1446], ["H", "2i", 0.3112, 0.964, 0.8014], ["H", "2i", 0.3988, 0.6352, 0.917], ["H", "2i", 0.4311, 0.1771, 0.4693], ["O", "2i", 0.0448, 0.6618, 0.6176], ["O", "2i", 0.0508, 0.8242, 0.7852], ["O", "2i", 0.3143, 0.5314, 0.8582], ["O", "2i", 0.3416, 0.1899, 0.5249], ["O", "2i", 0.4417, 0.8754, 0.633], ["O", "2i", 0.4762, 0.1897, 0.9806], ["N", "2i", 0.4721, 0.0374, 0.8082]], "relaxed_in": "r²SCAN+rVV10", "before_relaxation": {"source": "a measured one from the Crystallography Open Database", "space_group": "P-1", "cell": {"a": 6.676, "b": 9.113, "c": 10.945, "alpha": 93.4, "beta": 107.69, "gamma": 108.17}, "sites": [["C", "2i", 0.0405, 0.3016, 0.2943], ["C", "2i", 0.0672, 0.8221, 0.1257], ["C", "2i", 0.1909, 0.7279, 0.0795], ["C", "2i", 0.2057, 0.9096, 0.2639], ["C", "2i", 0.2541, 0.4228, 0.2999], ["C", "2i", 0.3401, 0.3614, 0.6886], ["C", "2i", 0.3446, 0.5627, 0.3882], ["C", "2i", 0.3614, 0.3901, 0.216], ["C", "2i", 0.4231, 0.8298, 0.0907], ["C", "2i", 0.4337, 0.5009, 0.7772], ["C", "2i", 0.4406, 0.006, 0.2753], ["C", "2i", 0.4509, 0.3297, 0.6072], ["H", "2i", 0.047, 0.8969, 0.0689], ["H", "2i", 0.078, 0.2449, 0.8767], ["H", "2i", 0.112, 0.674, 0.989], ["H", "2i", 0.143, 0.9804, 0.2971], ["H", "2i", 0.17, 0.735, 0.629], ["H", "2i", 0.2, 0.2877, 0.6838], ["H", "2i", 0.208, 0.6484, 0.1349], ["H", "2i", 0.219, 0.8348, 0.3251], ["H", "2i", 0.2687, 0.5842, 0.4439], ["H", "2i", 0.296, 0.2951, 0.1553], ["H", "2i", 0.33, 0.9771, 0.8048], ["H", "2i", 0.387, 0.614, 0.9064], ["H", "2i", 0.422, 0.1801, 0.4761], ["O", "2i", 0.0437, 0.6625, 0.6182], ["O", "2i", 0.0476, 0.8205, 0.7845], ["O", "2i", 0.3176, 0.5246, 0.8544], ["O", "2i", 0.3493, 0.1901, 0.5242], ["O", "2i", 0.445, 0.8761, 0.6412], ["O", "2i", 0.4756, 0.1952, 0.9793], ["N", "2i", 0.4723, 0.0397, 0.8118]]}}, "values": {"formation_energy_eV_per_atom": -0.469, "energy_above_hull_meV_per_atom": 159, "cohesive_energy_eV_per_atom": 4.99, "band_gap_eV": 2.83, "gap_is_direct": false, "least_direct_gap_eV": 2.88, "density_g_per_cm3": 1.57, "volume_Å3_per_atom": 8.83, "magnetic_order": "none", "covalent_groups_of_non_metals_per_formula_unit": {"C7H6O4": 1, "C5H7NO2": 1}, "dimensions_of_bonding": 0, "is_polar": false, "nearest_neighbours_Å": {"H–O": 0.99, "H–N": 1.04, "C–H": 1.08, "C–O": 1.23, "C–C": 1.39}, "neighbours": {"C1": "2 O at 1.23 and 1.32 Å (123° apart) and 1 C at 1.48 Å", "C2, C3 and C4": "2 H at 1.09 to 1.10 Å (107° apart) and 2 C at 1.49 to 1.52 Å (C–C–C 110 to 112°)", "C5": "3 C (1 at 1.39, 1 at 1.40 and 1 at 1.48 Å)", "C6, C7 and C8": "1 H at 1.08 Å and 2 C at 1.39 to 1.40 Å (C–C–C 119 to 120°)", "C9 and C11": "1 O at 1.23 to 1.24 Å, 1 N at 1.36 to 1.38 Å and 1 C at 1.49 Å", "C10 and C12": "1 O at 1.35 Å and 2 C at 1.39 to 1.40 Å", "H1, H2, H3, H4, H6, H7, H8, H9 and H10": "1 C at 1.08 to 1.10 Å", "H5, H12 and H13": "1 O at 0.99 Å, facing 1 O at 1.68 to 1.70 Å (O–H···O 171 to 176°)", "H11": "1 N at 1.04 Å, facing 1 O at 1.74 Å (N–H···O 174°)", "O1, O3 and O4": "1 H at 0.99 Å and 1 C at 1.32 to 1.35 Å", "O2, O5 and O6": "1 C at 1.23 to 1.24 Å", "N": "1 H at 1.04 Å and 2 C at 1.36 and 1.38 Å (C–N–C 126°)"}, "lowest_mixture_of_other_formulas": [{"formula": "H2O", "space_group": "R-3", "share_of_atoms": 0.375, "formation_energy_eV_per_atom": -1.067, "structure_is_from": "the Materials Project"}, {"formula": "C", "share_of_atoms": 0.359}, {"formula": "(NH4)2CO3·H2O", "space_group": "Pnma", "share_of_atoms": 0.266, "formation_energy_eV_per_atom": -0.855, "structure_is_from": "OQMD"}], "energy_above_that_mixture_meV_per_atom": 159}, "measured": ["Measured at 100 K: a = 6.676 Å, b = 9.113 Å, c = 10.945 Å, α = 93.40°, β = 107.69° and γ = 108.17° (Kaur et al., IUCrJ, 2015; COD 1556770). The relaxed volume is 4.9% smaller. In the measured cell, the relaxed fractional coordinates put every atom but H within 0.09 Å of its measured place, and every H within 0.21 Å. A measured place of H is often rough, above all where it was found with X-rays, which hardly see H and put it too near the atom that it is bonded to."], "notes_on_the_results": {"notes": ["DFT reaches this structure both by itself and after a learned potential has taken the relaxation's first steps. No distortion of lower symmetry was looked for, except any that an order of spins or orbitals brings, so the crystal may be unstable against one.", "The strongest bonds, judged by their lengths, form separate C₇H₆O₄ and C₅H₇O₂N groups, and the shortest contact between those is H–O at 1.68 Å. Between atoms other than H it is O–O at 2.67 Å.", "No moments survive from a start with parallel spins.", "The band gap is indirect, from the zone-boundary point k = (0, 0, 0.5) to the zone-boundary point k = (−0.5, 0.5, 0.5). The least direct gap lies at a point near k = (−0.22, 0.03, 0.6). Here k is in the reciprocal axes of the conventional cell."]}, "run_times": {"relaxation_and_ground_state": ["The learned potential PET-MAD, first guess at the structure, which DFT may not use (64 atoms): 31 s on 4 vCPUs (Intel Xeon).", "r²SCAN+rVV10 single point, 2 runs (64 atoms, 18 k-points, spin-polarised): 13 to 27 s each on 16 vCPUs.", "r²SCAN+rVV10 relaxation, 4 runs (64 atoms): from 8 s (18 k-points, 2 steps) to 52 s (18 k-points, 14 steps) on 16 vCPUs, summing to 91 s.", "r²SCAN+rVV10 single point with band energies, 3 runs (64 atoms, 18 k-points): from 12 s (bands at 30 k-points) to 32 s (bands at 104 k-points) on 16 vCPUs (AMD EPYC), summing to 65 s.", "Together these used 54 vCPU-minutes."]}}